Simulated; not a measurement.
{"material": "amorphous Al₀.₆Ga₀.₄O₁.₅ on SiGe₃", "family": "amorphous insulators on silicon, germanium and other cubic channels", "design": {"channel": "SiGe3", "host": "Al", "guest": "Ga", "share": 0.4, "nitrogen": 0}, "what": "one cell of amorphous Al₀.₆Ga₀.₄O₁.₅", "formula": "Al30Ga20O75", "method": "Quenched from the melt with the learned potential PET-MAD, which also gave the vibrations, and relaxed with its cell in r²SCAN (our DFT code). The gap with vibrations is from one snapshot, so its difference from the gap at rest is noisy. A gap is at Γ. It passes over one filled level for every 20 anions, and up to as many empty ones that are spread over fewer than ten atoms. The optical permittivity is from r²SCAN in VASP.", "check_against_measurements": {"summary": "This method failed its check, against internal photoemission from one group on 12 channels and photoemission from seven groups on silicon. Between channels, a change in the insulator's conduction edge over the channel's valence edge was 0.68 eV off (root mean square), where 0.5 was allowed and predicting no change gives 0.70. A change of insulator was 0.69 eV off for electrons, against 0.64, and 0.87 for holes, against 0.92. Without silica, both were about twice as far off as predicting no change. Against internal photoemission, the conduction edges of insulators other than silica lay 0.5 eV too low on silicon, on average, and 0.5 eV too high on germanium. Barriers for holes were 0.7 eV too high on average, and Al₂O₃'s and HfO₂'s on silicon 0.9 to 2.3 eV too high. Nine of the alloy channels weren't compared, SiGe among them. The channel's gap, which the barrier for electrons subtracts, is unchecked, as are the density, the permittivity and the bonds.", "properties": {}}, "caveats": ["By our own rule, a cell is partly crystallised if its cations' strongest Bragg peak is over half a perfect crystal's. Glassy ones have 0.15 to 0.4 of it, and some lie between.", "The hybrid's gaps of these glasses can miss those of real films by about 2 eV either way. Silica's is 9.9 eV against a measured 8.9 (Afanas'ev and Stesmans, 2000)."], "quench_ps": 15.0, "partly_crystallised": false, "density_g_cm3": 3.815, "optical_permittivity_zz": 2.93, "gap_ev": {"r2scan": 3.492, "hse06": 4.623, "dielectric_dependent_pbe0": 6.296, "dielectric_dependent_pbe0_with_vibrations": 6.025}, "cations": {"Al": {"anions_around": 4.5, "median_bond_angstrom": 1.802}, "Ga": {"anions_around": 4.65, "median_bond_angstrom": 1.893}}, "largest_force_left_ev_angstrom": 0.025, "structure_from_learned_potential": {"lattice_angstrom": [[11.396, 0.0, 0.0], [0.0, 11.396, 0.0], [0.0, 0.0, 11.396]], "sites_fractional": [["Al", 0.2161, 0.4497, 0.531], ["O", 0.4549, 0.1726, 0.5569], ["O", 0.1062, 0.0784, 0.916], ["O", 0.1373, 0.0532, 0.3348], ["Ga", 0.5232, 0.1214, 0.6845], ["Al", 0.7421, 0.7997, 0.1922], ["O", 0.8897, 0.1517, 0.8571], ["Ga", 0.4866, 0.254, 0.9262], ["Ga", 0.4455, 0.906, 0.325], ["Al", 0.988, 0.92, 0.588], ["Ga", 0.5375, 0.7533, 0.0646], ["O", 0.648, 0.6221, 0.5338], ["O", 0.7081, 0.959, 0.8175], ["O", 0.858, 0.4774, 0.513], ["O", 0.1173, 0.2003, 0.7195], ["Al", 0.6111, 0.5418, 0.2346], ["Al", 0.2949, 0.7433, 0.1154], ["O", 0.053, 0.6141, 0.9163], ["Al", 0.219, 0.1324, 0.8219], ["Ga", 0.7892, 0.0853, 0.7466], ["O", 0.4134, 0.7751, 0.835], ["Ga", 0.6451, 0.3387, 0.7145], ["O", 0.1043, 0.2368, 0.1526], ["O", 0.0868, 0.3662, 0.5037], ["O", 0.674, 0.3191, 0.8959], ["O", 0.495, 0.9566, 0.677], ["O", 0.8433, 0.2634, 0.1177], ["Ga", 0.9142, 0.7744, 0.3611], ["O", 0.4809, 0.5665, 0.726], ["O", 0.1963, 0.662, 0.2035], ["Ga", 0.0053, 0.2809, 0.823], ["O", 0.9083, 0.3647, 0.2954], ["O", 0.5049, 0.1067, 0.8468], ["Al", 0.1487, 0.5132, 0.1716], ["O", 0.9904, 0.637, 0.3777], ["O", 0.8046, 0.5569, 0.9584], ["O", 0.2481, 0.8154, 0.9914], ["O", 0.0235, 0.7757, 0.6289], ["O", 0.6958, 0.466, 0.3388], ["Al", 0.1898, 0.9499, 0.4408], ["Ga", 0.4606, 0.9396, 0.8396], ["O", 0.519, 0.8361, 0.4574], ["O", 0.2641, 0.4429, 0.0968], ["Ga", 0.7214, 0.9567, 0.9849], ["Al", 0.9544, 0.5039, 0.9654], ["Al", 0.4099, 0.4941, 0.1043], ["Ga", 0.4466, 0.0331, 0.0917], ["Al", 0.5296, 0.1944, 0.2409], ["Al", 0.1489, 0.6501, 0.3616], ["Ga", 0.948, 0.9325, 0.1308], ["O", 0.7522, 0.7714, 0.3509], ["O", 0.5182, 0.9175, 0.9994], ["O", 0.4938, 0.1893, 0.0846], ["O", 0.9282, 0.3202, 0.6825], ["O", 0.9071, 0.0629, 0.2308], ["O", 0.6826, 0.4424, 0.1337], ["Al", 0.1437, 0.5324, 0.7973], ["O", 0.0839, 0.8648, 0.8436], ["O", 0.6847, 0.2096, 0.2589], ["Al", 0.7669, 0.1079, 0.1718], ["Al", 0.1922, 0.9581, 0.9859], ["O", 0.464, 0.5218, 0.2387], ["O", 0.3432, 0.9605, 0.4385], ["O", 0.7071, 0.7917, 0.0157], ["O", 0.7174, 0.9529, 0.1658], ["Al", 0.8012, 0.2431, 0.9625], ["Al", 0.7691, 0.839, 0.733], ["O", 0.4025, 0.6471, 0.0425], ["Al", 0.7422, 0.6861, 0.9025], ["Al", 0.1718, 0.7331, 0.5852], ["O", 0.945, 0.9142, 0.4345], ["O", 0.483, 0.4102, 0.9962], ["O", 0.6269, 0.6908, 0.1891], ["O", 0.9037, 0.3589, 0.9254], ["Ga", 0.6688, 0.7801, 0.4859], ["O", 0.2188, 0.4457, 0.6861], ["Ga", 0.655, 0.4641, 0.9769], ["O", 0.3111, 0.5183, 0.8673], ["Al", 0.4356, 0.6227, 0.8719], ["Al", 0.6235, 0.6022, 0.6855], ["O", 0.722, 0.1168, 0.0195], ["Ga", 0.1627, 0.0952, 0.1802], ["Ga", 0.3816, 0.4373, 0.701], ["O", 0.2924, 0.8249, 0.631], ["O", 0.8661, 0.7563, 0.824], ["Al", 0.8865, 0.4683, 0.6651], ["O", 0.9016, 0.7933, 0.1941], ["Al", 0.0154, 0.7171, 0.7889], ["Al", 0.7041, 0.481, 0.4884], ["O", 0.9941, 0.5555, 0.7219], ["Al", 0.4745, 0.3052, 0.4842], ["O", 0.288, 0.0479, 0.0825], ["Al", 0.9821, 0.3216, 0.1627], ["O", 0.4958, 0.0385, 0.2493], ["O", 0.0159, 0.466, 0.1072], ["O", 0.2934, 0.9877, 0.8398], ["O", 0.2013, 0.601, 0.5038], ["Al", 0.4116, 0.8937, 0.5641], ["O", 0.8925, 0.9511, 0.9819], ["O", 0.4078, 0.82, 0.1938], ["Al", 0.986, 0.99, 0.862], ["O", 0.7305, 0.4836, 0.7113], ["O", 0.6655, 0.7246, 0.7638], ["O", 0.1665, 0.7962, 0.422], ["O", 0.7627, 0.8587, 0.5843], ["Ga", 0.2571, 0.3819, 0.9464], ["O", 0.3096, 0.2399, 0.8957], ["O", 0.6086, 0.3737, 0.5487], ["O", 0.1794, 0.679, 0.744], ["Al", 0.0319, 0.2457, 0.5875], ["O", 0.3667, 0.4063, 0.5338], ["O", 0.1349, 0.4868, 0.3219], ["Al", 0.7583, 0.3511, 0.2394], ["O", 0.4648, 0.2852, 0.336], ["O", 0.5882, 0.6131, 0.9363], ["O", 0.945, 0.1597, 0.4981], ["O", 0.1187, 0.9954, 0.5664], ["Ga", 0.9767, 0.0669, 0.378], ["O", 0.9125, 0.9791, 0.7153], ["Ga", 0.9845, 0.4621, 0.4021], ["Ga", 0.2512, 0.8142, 0.8074], ["O", 0.6823, 0.1802, 0.6811], ["O", 0.1105, 0.3956, 0.8835], ["O", 0.1021, 0.9535, 0.1177], ["O", 0.4875, 0.3262, 0.7615]]}, "structure_after_r2scan": {"lattice_angstrom": [[11.512, 0.047, -0.033], [0.047, 11.069, -0.045], [-0.033, -0.045, 11.627]], "sites_fractional": [["Al", 0.2185, 0.4428, 0.5348], ["O", 0.4593, 0.1647, 0.5624], ["O", 0.1069, 0.0792, 0.9202], ["O", 0.1312, 0.0556, 0.3341], ["Ga", 0.5236, 0.1243, 0.6949], ["Al", 0.7375, 0.8063, 0.198], ["O", 0.8954, 0.1483, 0.8575], ["Ga", 0.4818, 0.2418, 0.9412], ["Ga", 0.4356, 0.9096, 0.3381], ["Al", 0.986, 0.9252, 0.583], ["Ga", 0.5507, 0.7442, 0.0438], ["O", 0.6472, 0.6221, 0.5347], ["O", 0.7154, 0.9615, 0.816], ["O", 0.8571, 0.4713, 0.5116], ["O", 0.1209, 0.1933, 0.7216], ["Al", 0.6086, 0.5492, 0.2367], ["Al", 0.295, 0.7471, 0.118], ["O", 0.0508, 0.615, 0.9051], ["Al", 0.2185, 0.1317, 0.8272], ["Ga", 0.7944, 0.0891, 0.7445], ["O", 0.4069, 0.7715, 0.8334], ["Ga", 0.6457, 0.3407, 0.7198], ["O", 0.1029, 0.243, 0.1552], ["O", 0.0904, 0.3581, 0.5056], ["O", 0.6823, 0.324, 0.8938], ["O", 0.4916, 0.9545, 0.6865], ["O", 0.8433, 0.273, 0.1125], ["Ga", 0.9071, 0.7728, 0.3625], ["O", 0.4848, 0.5597, 0.7273], ["O", 0.1986, 0.6627, 0.2069], ["Ga", 0.0093, 0.279, 0.8193], ["O", 0.9071, 0.3698, 0.2915], ["O", 0.5103, 0.102, 0.8544], ["Al", 0.1507, 0.5111, 0.1733], ["O", 0.99, 0.6363, 0.3812], ["O", 0.8056, 0.5581, 0.9581], ["O", 0.2437, 0.8132, 0.9926], ["O", 0.0258, 0.7783, 0.6226], ["O", 0.6943, 0.4713, 0.3387], ["Al", 0.1859, 0.9581, 0.4431], ["Ga", 0.4569, 0.9371, 0.8458], ["O", 0.5104, 0.837, 0.4655], ["O", 0.2663, 0.4442, 0.096], ["Ga", 0.7318, 0.9574, 0.9792], ["Al", 0.9561, 0.5087, 0.9643], ["Al", 0.4115, 0.4944, 0.1056], ["Ga", 0.4397, 0.0114, 0.1123], ["Al", 0.5339, 0.191, 0.2435], ["Al", 0.1479, 0.6495, 0.3629], ["Ga", 0.9497, 0.9285, 0.1289], ["O", 0.7447, 0.773, 0.3523], ["O", 0.5087, 0.9067, 0.0032], ["O", 0.4946, 0.1743, 0.0924], ["O", 0.932, 0.3092, 0.6798], ["O", 0.9065, 0.0651, 0.2247], ["O", 0.683, 0.4534, 0.1349], ["Al", 0.1437, 0.5281, 0.7924], ["O", 0.0824, 0.8636, 0.8341], ["O", 0.6874, 0.2139, 0.2524], ["Al", 0.7688, 0.1131, 0.164], ["Al", 0.1944, 0.9621, 0.9939], ["O", 0.4645, 0.5229, 0.2381], ["O", 0.337, 0.9718, 0.4486], ["O", 0.7114, 0.7912, 0.0042], ["O", 0.7171, 0.9574, 0.1581], ["Al", 0.8083, 0.247, 0.9589], ["Al", 0.7673, 0.8401, 0.727], ["O", 0.4054, 0.6501, 0.0471], ["Al", 0.7495, 0.6865, 0.8926], ["Al", 0.1731, 0.7335, 0.5838], ["O", 0.9401, 0.9164, 0.4333], ["O", 0.4854, 0.4044, 0.001], ["O", 0.6214, 0.7008, 0.1839], ["O", 0.9116, 0.3605, 0.9213], ["Ga", 0.6621, 0.7838, 0.4861], ["O", 0.2239, 0.4393, 0.6864], ["Ga", 0.6569, 0.4642, 0.9801], ["O", 0.3121, 0.5179, 0.8673], ["Al", 0.4337, 0.6184, 0.8685], ["Al", 0.6234, 0.6006, 0.6825], ["O", 0.7296, 0.1205, 0.0139], ["Ga", 0.1608, 0.0975, 0.1843], ["Ga", 0.3846, 0.4283, 0.6993], ["O", 0.2859, 0.8335, 0.633], ["O", 0.867, 0.7531, 0.8102], ["Al", 0.8883, 0.4611, 0.6601], ["O", 0.8946, 0.793, 0.1987], ["Al", 0.0161, 0.7162, 0.7777], ["Al", 0.704, 0.4773, 0.4867], ["O", 0.9979, 0.5497, 0.7124], ["Al", 0.4789, 0.2986, 0.4876], ["O", 0.2863, 0.0547, 0.0883], ["Al", 0.9801, 0.328, 0.1612], ["O", 0.5028, 0.0335, 0.2615], ["O", 0.0181, 0.4733, 0.1039], ["O", 0.2929, 0.9874, 0.8458], ["O", 0.2006, 0.5971, 0.5026], ["Al", 0.4063, 0.903, 0.5714], ["O", 0.8994, 0.945, 0.9805], ["O", 0.3815, 0.846, 0.2023], ["Al", 0.9873, 0.9907, 0.8609], ["O", 0.7352, 0.4839, 0.7092], ["O", 0.6646, 0.7249, 0.7625], ["O", 0.166, 0.7996, 0.4263], ["O", 0.757, 0.863, 0.5823], ["Ga", 0.2581, 0.3836, 0.9477], ["O", 0.3126, 0.237, 0.8998], ["O", 0.6089, 0.373, 0.5513], ["O", 0.1794, 0.6763, 0.7382], ["Al", 0.0363, 0.2289, 0.5849], ["O", 0.3684, 0.4004, 0.5353], ["O", 0.1317, 0.483, 0.3192], ["Al", 0.7589, 0.3583, 0.2368], ["O", 0.4726, 0.2817, 0.3422], ["O", 0.585, 0.6121, 0.933], ["O", 0.9352, 0.1676, 0.4889], ["O", 0.1079, 0.0156, 0.5593], ["Ga", 0.9701, 0.071, 0.3721], ["O", 0.9151, 0.9814, 0.7107], ["Ga", 0.9866, 0.4564, 0.4047], ["Ga", 0.2462, 0.8147, 0.8078], ["O", 0.6825, 0.1802, 0.6841], ["O", 0.1162, 0.3922, 0.8799], ["O", 0.102, 0.9525, 0.1197], ["O", 0.4901, 0.3169, 0.7622]]}, "run_times": ["r²SCAN and HSE06 on the channel's crystal in our DFT code (8 atoms): 227 s on 16 vCPUs (AMD EPYC).", "melt, quench and vibrations of the glass with PET-MAD, 6 runs (125 atoms): 2,132 to 4,314 s each on 4 vCPUs (AMD EPYC).", "r²SCAN relaxation of the glass in our DFT code, 6 runs (125 atoms): 94 to 353 s each on 16 vCPUs (AMD EPYC, Intel Xeon).", "levels of the glass in our DFT code, once with HSE06 and twice with dielectric-dependent PBE0, 6 runs (125 atoms): 272 to 484 s each on 16 vCPUs (AMD EPYC, Intel Xeon).", "melt and quench of the insulator on the channel with PET-MAD, 10 runs (254 atoms): 808 to 1,592 s each on 16 vCPUs (AMD EPYC, Intel Xeon).", "r²SCAN relaxation of the stack in our DFT code, 10 runs (254 atoms): 238 to 955 s each on 16 vCPUs (AMD EPYC, Intel Xeon)."]}